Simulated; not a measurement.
{"step": "CHNC* → CH* + CN*", "face": "Ru(0001)", "about": "Part of a network of reactions for the thermal atomic layer deposition of Ru on itself. The slab was cut from the crystal at rev-vdW-DF2's lattice (a = 2.711, c = 4.276 Å), and is 6.4 Å thick, with its lowest 50% of atoms held. In rev-vdW-DF2's tests of this slab with Cl, CO and an adatom, a finer k-mesh than the energies' moved an energy of adsorption by up to 0.01 eV (0.5%), a wider cell (where the site was the same) by 0.01 eV (0.6%), and more held layers by 0.07 eV (3.3%), where the percentages are of those energies' mean size.", "method": "Plane-wave PAW DFT in our DFT code. rev-vdW-DF2 made the structures and vibrations, from starts that learned potentials proposed, and r²SCAN+rVV10, optB88-vdW and RPBE are single points on those structures. optB88-vdW is close kin to rev-vdW-DF2, so their agreement shows little, and RPBE has no dispersion, so it binds large fragments too weakly. A star marks what is adsorbed. Each fragment is alone in its cell on a clean face, where a film that grows is crowded and rough. Energies are electronic, with no zero-point energy unless they say so. The slab is Ru64, with its lowest 32 atoms held, in a cell of 1.02 nm² by 22.5 Å, with a dipole correction. Its k-mesh is 2×2 shifted for structures and 3×3 shifted for energies, which are extrapolated from a Gaussian smearing of 0.2 eV. Each energy had a search for lower electronic states. rev-vdW-DF2's also tested for a magnet, and the other methods have spin only where it found one. Wavenumbers are with the slab held still, so by the reduced mass the stretch of a bond to one of its atoms is too low, by up to about half where that atom is much the lighter. Reactants and products are each at their lowest found, and apart, from runs that aren't among those timed here. Atoms count as bonded within 1.22 times the sum of their covalent radii plus 0.1 Å, and hollows of different stacking aren't told apart.", "search": "The learned potential PET-MAD began 18 scans and 40 guesses with the bonds half made, and refined the lowest, which it also tried at 24 other places. Another learned potential climbed from 32 copies of the lowest tops. DFT tried 2 of the lowest paths, and a lower one may exist. Moves between sites and conformers are taken to be faster than the step. One calculator jumped between all these structures, which is the likely cause of any warning on its trajectory's energy.", "known_errors": ["Against 15 barriers of small molecules on Ru, Rh, Ir and NiAl, derived from measurements (three are those of functionals that match molecular beams, one of them RPBE), the mean absolute error was 0.41 eV (46% of the mean size) in rev-vdW-DF2, 0.50 (55%) in r²SCAN+rVV10, 0.35 (39%) in optB88-vdW and 0.16 (18%) in RPBE. On average rev-vdW-DF2 put the 7 from the gas 0.56 eV (77%) too low, the 5 splittings on the surface 0.29 eV (31%) too low and the 3 recombinations 0.28 eV (22%) too high. In rev-vdW-DF2, 29 differences between them of over 0.2 eV (0.87 on average) were 58% off, and 86% had the right sign. So rev-vdW-DF2 missed our pass mark (0.2 eV and 25%, with differences under 50% off and 85% right in sign). RPBE met it. Trends between faces are barely tested. No measured case had a halogen, a precursor or a large ligand, or was on Mo or a silicide.", "A random 162 steps were searched again on PET-MAD alone, about three times as hard and from another seed. In rev-vdW-DF2 its top was over 0.1 eV lower (about 14% of a typical barrier) in 24, and that much higher in 11. Only 10 of the lower ones were converged saddles that lead to the products, and those were at most 0.5 eV lower.", "As a test of the program alone, VASP made r²SCAN+rVV10 single points on the same structures for 1099 steps of smaller fragments without spin. Its barriers differed from our DFT code's by a mean 0.004 eV (0.6% of their mean size), and by at most 0.03."], "outcome": "The top is a saddle that was converged on DFT's forces, with a negative curvature along its mode. DFT relaxations from its two sides gave the structures before and after it. Those could stop at 0.05 eV/Å, so either may be a shelf and no true minimum.", "top_above_the_reactants_eV": {"rev-vdW-DF2": 0.49, "r²SCAN+rVV10": 0.51, "optB88-vdW": 0.5, "RPBE": 0.51, "range": "0.02 eV, 4% of their mean size (0.02 eV without RPBE)"}, "reaction_energy_eV": {"rev-vdW-DF2": -0.89, "r²SCAN+rVV10": -1.05, "optB88-vdW": -0.93, "RPBE": -0.91, "range": "0.16 eV, 17% of their mean size (0.16 eV without RPBE)", "signs": "agree"}, "rates": {"about": "By transition-state theory, at kT/h over the highest in free energy of the top and the two sides, with no tunnelling, diffusion or count of equivalent paths. Where two fragments meet, a constant is per site, and is to be multiplied by both coverages. The adsorbate's atoms vibrate harmonically on a rigid slab, with imaginary modes and those under 50 cm⁻¹ raised to that, which understates the entropy of what is loosely bound.", "°C": [200, 300, 400], "forward": {"rev-vdW-DF2_zero_point_change_to_the_top_eV": -0.08, "rev-vdW-DF2_prefactor_over_the_top_at_300_°C_per_s": "1.2e+13", "log10_rate_constant_per_s": {"rev-vdW-DF2": [8.6, 9.5, 10.1], "r²SCAN+rVV10": [8.4, 9.3, 9.9], "optB88-vdW": [8.5, 9.4, 10.0], "RPBE": [8.4, 9.3, 9.9], "range": [0.2, 0.2, 0.2], "range_without_RPBE": [0.2, 0.2, 0.2]}}, "backward": {"rev-vdW-DF2_zero_point_change_to_the_top_eV": -0.01, "rev-vdW-DF2_prefactor_over_the_top_at_300_°C_per_s": "3.6e+12", "log10_rate_constant_per_s": {"rev-vdW-DF2": [-2.1, 0.5, 2.3], "r²SCAN+rVV10": [-4.0, -1.1, 1.0], "optB88-vdW": [-2.6, 0.1, 1.9], "RPBE": [-2.5, 0.2, 2.0], "range": [1.9, 1.6, 1.3], "range_without_RPBE": [1.9, 1.6, 1.3]}}}, "in_rev-vdW-DF2": {"apart": {"CHNC*": "C to 3 Ru; N to 1 Ru; C to 2 Ru", "CH*": "C to 3 Ru", "CN*": "C to 3 Ru; N to 2 Ru"}, "along_the_path": {"before": {"eV_against_the_top_on_the_structures_mesh": -0.48, "parting_N2–C3_Å": 1.39, "bonded": "C to 3 Ru; N to 1 Ru; C to 2 Ru"}, "top": {"eV_against_the_top_on_the_structures_mesh": 0.0, "parting_N2–C3_Å": 1.8, "bonded": "C to 3 Ru (×2); N to 1 Ru"}, "after": {"eV_against_the_top_on_the_structures_mesh": -1.26, "parting_N2–C3_Å": 3.1, "bonded": "C to 3 Ru (×2); N to 2 Ru"}}, "at_the_top": {"bonds_to_the_slab_Å": {"C1–Ru(s)": [2.04, 2.06, 2.13], "N2–Ru(s)": [2.16], "C3–Ru(s)": [2.0, 2.08, 2.23]}, "own_bonds_Å": {"C1–N2": 1.29, "N2–C3": 1.8, "C3–H4": 1.1}, "bader_charge_e": -0.99, "bader_charges_e": {"C1": 0.19, "N2": -0.92, "C3": -0.36, "H4": 0.11}, "work_function_eV": {"clean": 5.3, "with_it": 5.36}, "d_band_centre_of_the_bonded_atoms_when_clean_eV": -1.46, "largest_move_of_a_slab_atom_Å": 0.11, "wavenumbers_cm-1": "537i 230 259 348 400 414 479 530 621 950 1325 2963", "structure_Å": "C1 0.00 0.00 1.34; N2 -0.99 -0.38 2.07; C3 -2.61 0.04 1.40; H4 -3.17 -0.19 2.32; Ru(s) -1.39 -0.93 0.02; Ru(s) 1.38 -0.87 0.09; Ru(s) 0.01 1.58 0.04; Ru(s) -4.12 -0.89 0.06; Ru(s) -2.72 1.55 0.09"}}, "run_times": ["a search for a fragment's poses with the learned potential PET-MAD (68 atoms): 278 s on 16 vCPUs (AMD EPYC).", "a search for a step's saddles with the learned potential PET-MAD (68 atoms): 579 s on 16 vCPUs (AMD EPYC).", "rev-vdW-DF2 search for a saddle and its ends in our DFT code, with the learned potential PET-MAD choosing the steps, 2 runs (68 atoms): 341 to 408 s each on 16 vCPUs (AMD EPYC).", "rev-vdW-DF2 relaxation of a slab in our DFT code (64 atoms): 29 s on 16 vCPUs (AMD EPYC).", "rev-vdW-DF2 single point on a slab in our DFT code, with a search for lower electronic states, 3 runs (64 to 68 atoms): 16 to 310 s each on 16 vCPUs (AMD EPYC).", "r²SCAN+rVV10 single point on a slab in our DFT code, with a search for lower electronic states, 2 runs (64 to 68 atoms): 117 to 130 s each on 16 vCPUs (AMD EPYC).", "optB88-vdW single point on a slab in our DFT code, with a search for lower electronic states, 2 runs (64 to 68 atoms): 32 to 63 s each on 16 vCPUs (AMD EPYC).", "RPBE single point on a slab in our DFT code, with a search for lower electronic states, 2 runs (64 to 68 atoms): 24 to 53 s each on 16 vCPUs (AMD EPYC).", "searches for saddles and their ends with a learned potential, and not DFT (68 atoms): 17 s on one shared H100.", "rev-vdW-DF2 force constants of an adsorbate by finite differences in our DFT code (68 atoms): 271 s on 16 vCPUs (AMD EPYC)."]}